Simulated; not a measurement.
{"formula": "Pd3In2Sb", "space_group": "Cmcm", "property": "plasma frequency and Fermi velocity", "method": {"name": "r²SCAN", "program": "The DFT code and BoltzTraP2 26.3.1", "known_error": "In our tests on 28 metals, its plasma frequencies missed the measured ones by 13% in the median and were mostly too high, most of all in the magnets Fe and FeSn, at 1.7 and 2.6 times the measured."}, "notes": ["BoltzTraP2 interpolated the bands from 2655 irreducible k-points. The sums over the Fermi surface are at 300 K, without spin–orbit coupling. The plasma frequency is Drude's, unscreened. All electrons are taken to have one mean free path λ, which isn't calculated. Correlations that make electrons heavier are left out."], "values": {"plasma_frequency_eV": 5.34, "rms_fermi_velocity_1e5_m_per_s": 7.27, "resistivity_times_mean_free_path_1e-16_ohm_m2": 13.8, "lowest_plasma_frequency_eV": 4.77, "highest_plasma_frequency_eV": 5.64, "resistivity_times_mean_free_path_along_best_axis_1e-16_ohm_m2": 12.6, "resistivity_times_mean_free_path_along_worst_axis_1e-16_ohm_m2": 15.8}, "structure": {"cell": {"a": 12.316, "b": 7.037, "c": 5.599}, "sites": [["Pd", "4a", 0, 0, 0], ["Pd", "8e", 0.3403, 0, 0], ["In", "8g", 0.1722, 0.1616, 0.25], ["Sb", "4c", 0, 0.6764, 0.25]], "relaxed_in": "r²SCAN", "starting_structure": "a calculated one from the Alexandria database"}, "ground_state": {"method": "r²SCAN", "program": "dft", "energy_above_hull_meV_per_atom": 23, "magnetic_order": "none"}, "notes_on_the_results": {"notes": ["The plasma frequency is 5.64 eV along b, 5.55 along a and 4.77 along c, with a root mean square of 5.34. On their own k-mesh, these sums have 0.42 states per eV and atom at the Fermi level.", "The resistivity times λ is 12.6 × 10⁻¹⁶ Ω m² along b, 13.4 along a and 15.8 along c, with a harmonic mean of 13.8."]}, "run_times": {"this_property": ["r²SCAN single point with band energies, 11 runs (12 atoms, 192 k-points): from 12 s (bands at 68 k-points) to 52 s (bands at 981 k-points) on 16 vCPUs, summing to 6.2 min.", "BoltzTraP2, band interpolation and Boltzmann transport, 5 runs (12 atoms, 6 bands): from 11 s (68 irreducible k-points) to 54 s (2,655 irreducible k-points) on 4 vCPUs (AMD EPYC), summing to 1.7 min.", "Together these used 1.8 vCPU-hours."]}}